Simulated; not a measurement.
{"formula": "FePO4·H2O", "space_group": "C2/c", "property": "band gap", "method": {"name": "HSE06, without phonons or spin–orbit coupling", "program": "dft", "known_error": "In our tests on 44 magnetic insulators of 3d metals, HSE06 missed the measured gap, mostly an edge of absorption, by 0.7 eV on average, and was usually too wide."}, "notes": ["Whether the gap is direct is judged in the zone of the magnetic cell, which is twice as large as the crystal's primitive cell and folds its bands.", "Excitations within a partly filled d shell can absorb light far below this gap.", "The remaining notes are on the crystal's structure and ground state.", "r²SCAN+U can choose the wrong magnetic order, or give one to a crystal that really has none."], "structure": {"cell": {"a": 6.66, "b": 7.822, "c": 7.408, "beta": 114.51}, "sites": [["Fe", "4c", 0.25, 0.25, 0], ["H", "8f", 0.0928, 0.0395, 0.7034], ["P", "4e", 0, 0.42, 0.25], ["O", "4e", 0, 0.8857, 0.25], ["O", "8f", 0.0281, 0.3091, 0.0924], ["O", "8f", 0.2075, 0.4657, 0.8458]], "relaxed_in": "r²SCAN+U (U = 2.5 eV on Fe)", "starting_structure": "a calculated one from the Materials Project"}, "values": {"band_gap_eV": 3.43, "gap_type": "direct", "least_direct_gap_eV": 3.43, "sizes_of_the_largest_moments_within_atomic_spheres_μB": {"Fe": 4.03}}, "ground_state": {"method": "r²SCAN+U", "program": "dft", "energy_above_hull_meV_per_atom": 0, "band_gap_eV": 2.34, "magnetic_order": "antiferromagnetic"}, "run_times": {"this_property": ["HSE06 single point with band energies (36 atoms, 24 k-points, bands at 4 k-points, spin-polarised): 60 s on 16 vCPUs (AMD EPYC)."]}}